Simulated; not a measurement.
{"formula": "Y3InO6", "space_group": "R-3", "property": "electronic permittivity and Born charges", "method": {"name": "HSE06 perturbation theory, with the ions held, on the structure from r²SCAN", "program": "dft", "known_error": "In our tests of HSE06 on 19 crystals without moments, the electronic permittivity was typically 2% from the measured one, and at worst 35% too low."}, "notes": ["The indices and the reflectance, at normal incidence, hold well below the gap and above the vibrations, and the polarisability is by Clausius and Mossotti's relation. A single permittivity is a mean over directions, and the single index and the reflectance follow from the mean electronic permittivity. The principal indices are listed lowest first, and the birefringence is their spread.", "Tensors have x along a and y in the plane of a and b, and a Born tensor is that of the atom at its site's listed position, with a row for each direction of the field. An element's sites are numbered in the structure's order.", "The structure's stability wasn't tested in HSE06.", "The remaining notes are on the crystal's structure and ground state.", "The gap in r²SCAN is typically 20 to 30% too narrow, by our tests."], "caution": "The crystal's structure or ground state is in some doubt; see the notes after the results.", "values": {"electronic_permittivity": 3.61, "refractive_index": 1.9, "principal_refractive_indices": [1.885, 1.906, 1.906], "birefringence": 0.02, "reflectance_below_the_gap": 0.096, "electronic_polarisability_Å3_per_formula_unit": 16.1, "electronic_permittivity_tensor": [[3.63, 0, 0], [0, 3.63, 0], [0, 0, 3.55]], "born_charges_e": [{"site": "Y", "mean": 3.6, "tensor": [[3.86, 0.08, 0.11], [0.1, 3.47, -0.01], [0.04, -0.06, 3.47]]}, {"site": "In1", "mean": 3.22, "tensor": [[3.02, -0.02, 0], [0.02, 3.02, 0], [0, 0, 3.64]]}, {"site": "In2", "mean": 3.3, "tensor": [[3.58, 0.09, 0], [-0.09, 3.58, 0], [0, 0, 2.75]]}, {"site": "O1", "mean": -2.34, "tensor": [[-2.12, -0.08, 0.01], [-0.05, -2.15, 0.23], [0.08, 0.25, -2.74]]}, {"site": "O2", "mean": -2.35, "tensor": [[-2.58, 0.06, -0.11], [0.03, -2.69, 0.19], [-0.09, 0.19, -1.79]]}]}, "structure": {"cell": {"a": 9.52, "c": 11.063}, "sites": [["Y", "18f", 0.0407, 0.2665, 0.2065], ["In", "3a", 0, 0, 0], ["In", "3b", 0, 0, 0.5], ["O", "18f", 0.0267, 0.2136, 0.4028], ["O", "18f", 0.028, 0.1872, 0.8752]], "relaxed_in": "r²SCAN", "starting_structure": "a calculated one from the Alexandria database"}, "ground_state": {"method": "r²SCAN", "program": "dft", "energy_above_hull_meV_per_atom": 9, "magnetic_order": "none"}, "notes_on_the_results": {"notes": ["The remaining notes are on the crystal's structure and ground state.", "Learned potentials relaxed some other structures of this formula and put them higher, and DFT didn't calculate them, so one may still be lower."]}, "run_times": {"this_property": ["HSE06 single point (20 atoms, 3×3×3 k-mesh): 20 s on 16 vCPUs (AMD EPYC).", "HSE06 DFPT permittivity and Born charges with their ground state (20 atoms, 3×3×3 k-mesh): 3.9 min on 32 vCPUs (AMD EPYC).", "Together these used 2.2 vCPU-hours."]}}